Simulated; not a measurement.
{"material": "amorphous SiO₂/largely crystalline HfO₂ with an oxide layer of 50% Mo and 50% Ta", "family": "dipole layers between amorphous silica and largely crystalline hafnia", "design": {"dopant": "Mo", "codopant": "Ta", "share": 50}, "added_cations_1e14_per_cm2": {"Mo": 3.63, "Ta": 3.63}, "method": "Learned potentials made this structure. NEP89 quenched the two films, and PET-MAD relaxed them, and then, with every mass set to 25 u, melted the middle of the stack at 5000 K, held it at 3200 K for 4.5 ps, cooled it to 1400 K in 9 ps and then to 100 K, and relaxed it. r²SCAN at 500 eV (PAW, Γ point, dipole correction) then relaxed it for up to 12 steps, towards 0.12 eV/Å. Atoms tagged 0 stayed where the potentials put them, and those tagged 2 moved as one body. The undoped stacks' and crystalline oxides' values were calculated beforehand in the DFT code, with the same PAW files. A threshold shift is the vacuum step of a blank, which is the same stack with a layer of HfO₂, less this stack's.", "check_against_measurements": "This method missed its check: for six elements, differences between mean shifts were 0.32 V off, where 0.25 was allowed and predicting no change gives 0.44. That supports a large change's direction, and not its size. The other quantities are unchecked. No measured shift was compared for Mo.", "limits": "There is no silicon channel, gate metal or fixed charge, and the layer was put at the interface by hand. The potentials have no explicit long-range electrostatics. PET-MAD's energies favour large dipoles more than r²SCAN's do, so it probably exaggerates differences between layers. The slab's free faces can set its gap. The melt's height is fixed by an assumed volume for each oxide, which the added thickness mostly repeats.", "note": "This is one small glass. Its step scatters from glass to glass by 0.6 to 1.2 V, depending on the layer, so only the mean of many is a prediction. A state's shares are as the DFT code divides it among the atoms, and another division would give other shares.", "zero_of_the_shifts": "The blank only adds HfO₂ to HfO₂, which should shift nothing, yet its vacuum step lies 0.26 ± 0.05 V from that of the stack with no layer, for an unknown cause. So the zero of these shifts is unsure by about that much, and those from the blank were mostly more negative than the measured ones.", "threshold_shift_of_all_cells_V": {"mean": -0.344, "standard_error": 0.074, "cells": 125, "mean_from_the_stack_with_no_layer": -0.078}, "r2SCAN": {"vacuum_step_hafnia_less_silica_eV": -2.365, "slab_gap_eV": 1.792, "highest_filled_state_shares": {"Si": 0.05, "O": 0.95, "Hf": 0.0, "Mo": 0.0, "Ta": 0.0}, "lowest_empty_state_shares": {"Si": 0.0, "O": 0.37, "Hf": 0.04, "Mo": 0.58, "Ta": 0.02}, "threshold_shift_V": 0.57, "largest_force_left_eV_per_angstrom": 0.087, "dopants": {"Mo": {"effective_coordination_number": 4.24, "oxygen_bond_angstrom": 1.818, "share_of_its_oxygens_on_Si": 0.0, "share_of_its_oxygens_on_Hf": 0.67}, "Ta": {"effective_coordination_number": 4.8, "oxygen_bond_angstrom": 1.93, "share_of_its_oxygens_on_Si": 0.0, "share_of_its_oxygens_on_Hf": 0.81}}, "Si_O_Si_bridges": 48, "oxygens_on_one_Si": 1, "O_O_bonds": 0}, "structure_from_the_learned_potentials": {"cell_angstrom": [10.5, 10.5, 30.0], "elements": "Si O O Si O O Si O O O O O O O O O O O Si Si O Si O O O O Si Si O O Si O O Si Si O Si O Si Si O O O O Si Si O O O O O O O Si Si O O O Si Si Si O O Si O O O Si O O O Si O O O O Hf O O O O Hf O O O O Hf O O O O O O Hf O Hf O O Hf O O O O Hf Hf Hf Hf Hf O Hf Hf Hf Hf O Hf Hf Hf O Hf O O O O Hf O Hf O O O O O O O O O O Hf O O Hf O Hf O O O O O O Mo O O O O Ta O O Mo O Ta O O Ta O O O O Ta O O Mo Mo O O O", "tags": "001001101000110110010000100110111011001001111000011011011100100101110101111211211112112222121222212212221121211121221122111221112212122211222112111111111111111111111111111111", "positions_angstrom": [[9.808, 4.388, 5.977], [6.827, 3.411, 7.771], [9.719, 6.8, 12.104], [0.954, 9.727, 6.425], [6.502, 7.398, 5.429], [4.886, 6.735, 9.856], [2.978, 4.501, 9.135], [2.878, 5.903, 8.333], [8.605, 7.557, 9.748], [0.759, 0.532, 5.439], [5.803, 4.938, 5.981], [9.678, 7.114, 7.432], [5.32, 5.591, 12.187], [4.31, 1.12, 11.537], [9.866, 4.404, 7.592], [3.028, 8.352, 9.166], [9.608, 1.199, 11.909], [4.779, 7.23, 7.266], [6.358, 0.833, 6.413], [8.602, 0.202, 11.114], [8.28, 4.0, 5.583], [10.03, 7.358, 5.869], [0.396, 3.266, 5.484], [7.738, 0.859, 7.311], [6.342, 4.48, 10.075], [0.888, 8.255, 5.743], [6.811, 3.658, 6.174], [9.674, 7.9, 10.937], [2.438, 9.861, 11.225], [4.859, 0.7, 7.129], [10.423, 4.115, 9.132], [8.257, 5.387, 19.124], [6.085, 2.95, 12.164], [3.263, 0.778, 7.563], [5.823, 3.392, 9.014], [3.281, 4.809, 10.714], [3.914, 7.117, 8.609], [10.159, 9.804, 7.447], [5.844, 1.598, 11.28], [6.037, 6.415, 6.624], [4.265, 3.652, 8.59], [10.388, 3.638, 12.426], [5.946, 1.937, 9.696], [1.533, 3.858, 8.948], [4.15, 6.117, 11.182], [0.844, 1.93, 6.289], [7.196, 6.24, 7.782], [6.655, 10.052, 5.432], [10.175, 5.834, 5.303], [1.673, 1.859, 11.287], [10.024, 5.158, 10.33], [2.39, 1.992, 6.852], [0.705, 8.105, 10.42], [2.881, 0.855, 10.79], [7.415, 8.677, 5.826], [9.029, 9.23, 11.6], [10.01, 2.733, 9.913], [3.111, 0.943, 9.177], [9.21, 0.554, 7.958], [8.287, 7.394, 8.201], [0.109, 2.348, 11.375], [6.299, 2.237, 5.568], [8.869, 8.301, 5.181], [2.288, 8.374, 10.631], [10.222, 1.77, 7.489], [7.956, 4.809, 12.082], [7.049, 0.523, 11.53], [6.446, 4.475, 11.696], [7.6, 8.695, 7.468], [8.902, 0.306, 9.52], [2.43, 9.941, 7.093], [9.553, 5.155, 12.06], [4.416, 3.321, 19.147], [10.15, 8.807, 14.532], [6.224, 2.725, 20.82], [6.306, 9.087, 24.807], [2.265, 3.962, 19.304], [9.722, 0.599, 21.051], [2.807, 9.09, 24.809], [2.855, 0.297, 21.163], [9.685, 5.283, 16.482], [10.166, 3.64, 14.934], [7.792, 0.246, 19.027], [4.552, 6.685, 22.805], [9.705, 0.438, 17.45], [4.045, 3.653, 16.455], [4.55, 2.687, 24.381], [9.804, 6.648, 24.766], [1.054, 9.409, 22.996], [2.804, 3.835, 24.819], [6.596, 5.459, 21.161], [6.301, 1.394, 24.752], [7.664, 8.389, 19.778], [2.804, 0.024, 23.276], [1.046, 1.439, 22.796], [6.306, 0.025, 23.279], [4.55, 1.434, 22.795], [0.647, 5.74, 19.204], [9.805, 0.029, 23.282], [9.806, 9.092, 24.814], [9.829, 5.569, 21.291], [4.555, 9.407, 22.99], [8.054, 1.438, 22.8], [4.556, 7.941, 24.386], [1.15, 1.288, 20.55], [7.879, 1.503, 20.699], [1.051, 2.687, 24.386], [9.72, 4.201, 18.227], [6.299, 3.836, 24.809], [9.479, 9.348, 18.802], [8.155, 6.639, 20.691], [9.687, 6.983, 15.354], [8.057, 7.941, 24.386], [6.069, 1.702, 16.93], [6.302, 5.275, 23.285], [2.803, 5.276, 23.291], [6.369, 4.322, 19.483], [4.906, 8.314, 20.274], [1.055, 7.943, 24.391], [9.802, 1.396, 24.756], [2.571, 1.652, 18.732], [6.163, 9.136, 17.608], [0.379, 3.056, 19.652], [9.804, 5.278, 23.292], [8.057, 6.687, 22.804], [2.449, 10.134, 17.887], [2.613, 2.852, 21.015], [6.385, 0.126, 21.137], [8.055, 4.161, 22.999], [8.058, 9.41, 22.993], [2.126, 7.944, 20.513], [2.804, 6.648, 24.762], [1.292, 6.717, 15.93], [2.8, 1.394, 24.747], [1.053, 4.162, 23.004], [6.307, 6.645, 24.756], [7.977, 1.506, 17.337], [5.226, 5.992, 19.104], [4.549, 4.158, 22.994], [8.052, 2.689, 24.386], [9.801, 3.838, 24.818], [4.28, 1.764, 20.713], [2.704, 5.562, 20.703], [1.05, 6.69, 22.808], [5.969, 6.856, 16.406], [1.565, 4.164, 14.984], [1.288, 3.974, 17.445], [5.517, 9.206, 14.823], [6.754, 8.767, 15.842], [3.78, 5.848, 15.45], [7.814, 7.632, 14.929], [6.454, 4.304, 17.411], [3.306, 8.338, 18.167], [10.142, 10.332, 15.591], [2.93, 5.662, 18.062], [10.018, 7.921, 20.352], [5.559, 5.151, 16.1], [1.288, 9.902, 16.353], [4.325, 2.063, 17.438], [4.857, 0.558, 19.066], [9.467, 8.233, 17.199], [6.048, 9.522, 19.474], [7.942, 10.282, 15.812], [9.648, 5.329, 13.941], [10.286, 1.51, 14.759], [8.14, 2.798, 19.043], [3.721, 6.992, 19.434], [6.399, 4.675, 14.728], [0.877, 10.111, 19.228], [2.27, 5.311, 16.249], [0.868, 6.713, 20.693], [3.552, 0.678, 16.536], [9.104, 2.964, 16.618], [3.059, 7.275, 11.606]]}, "structure_after_r2SCAN": {"cell_angstrom": [10.5, 10.5, 30.0], "elements": "Si O O Si O O Si O O O O O O O O O O O Si Si O Si O O O O Si Si O O Si O O Si Si O Si O Si Si O O O O Si Si O O O O O O O Si Si O O O Si Si Si O O Si O O O Si O O O Si O O O O Hf O O O O Hf O O O O Hf O O O O O O Hf O Hf O O Hf O O O O Hf Hf Hf Hf Hf O Hf Hf Hf Hf O Hf Hf Hf O Hf O O O O Hf O Hf O O O O O O O O O O Hf O O Hf O Hf O O O O O O Mo O O O O Ta O O Mo O Ta O O Ta O O O O Ta O O Mo Mo O O O", "tags": "001001101000110110010000100110111011001001111000011011011100100101110101111211211112112222121222212212221121211121221122111221112212122211222112111111111111111111111111111111", "positions_angstrom": [[9.808, 4.388, 5.977], [6.827, 3.411, 7.771], [9.718, 6.821, 12.026], [0.954, 9.727, 6.425], [6.502, 7.398, 5.429], [4.888, 6.726, 9.849], [2.988, 4.498, 9.128], [2.878, 5.903, 8.333], [8.611, 7.565, 9.739], [0.759, 0.532, 5.439], [5.803, 4.938, 5.981], [9.678, 7.114, 7.432], [5.373, 5.59, 12.159], [4.302, 1.178, 11.556], [9.866, 4.404, 7.592], [3.028, 8.345, 9.174], [9.561, 1.18, 11.856], [4.779, 7.23, 7.266], [6.358, 0.833, 6.413], [8.541, 0.182, 11.088], [8.28, 4.0, 5.583], [10.03, 7.358, 5.869], [0.396, 3.266, 5.484], [7.738, 0.859, 7.311], [6.341, 4.482, 10.058], [0.888, 8.255, 5.743], [6.811, 3.658, 6.174], [9.672, 7.951, 10.91], [2.538, 9.825, 11.268], [4.859, 0.7, 7.129], [10.471, 4.089, 9.087], [8.742, 5.309, 18.58], [6.144, 2.961, 12.149], [3.263, 0.778, 7.563], [5.821, 3.392, 9.005], [3.294, 4.796, 10.71], [3.914, 7.117, 8.609], [10.159, 9.804, 7.447], [5.839, 1.618, 11.274], [6.037, 6.415, 6.624], [4.265, 3.652, 8.59], [10.48, 3.532, 12.316], [5.94, 1.941, 9.693], [1.568, 3.806, 8.915], [4.172, 6.099, 11.176], [0.844, 1.93, 6.289], [7.196, 6.24, 7.782], [6.655, 10.052, 5.432], [10.175, 5.834, 5.303], [1.654, 1.765, 11.2], [10.18, 5.156, 10.294], [2.39, 1.992, 6.852], [0.708, 8.187, 10.426], [2.917, 0.813, 10.778], [7.415, 8.677, 5.826], [8.966, 9.227, 11.607], [9.989, 2.724, 9.854], [3.148, 0.905, 9.177], [9.21, 0.554, 7.958], [8.287, 7.394, 8.201], [0.109, 2.251, 11.273], [6.299, 2.237, 5.568], [8.869, 8.301, 5.181], [2.305, 8.364, 10.643], [10.222, 1.77, 7.489], [8.072, 4.776, 11.934], [7.003, 0.502, 11.522], [6.518, 4.483, 11.669], [7.6, 8.695, 7.468], [8.879, 0.278, 9.51], [2.43, 9.941, 7.093], [9.658, 5.167, 11.938], [4.944, 3.209, 18.583], [10.718, 8.733, 14.064], [6.735, 2.628, 20.284], [6.824, 8.979, 24.24], [2.777, 3.834, 18.716], [10.228, 0.461, 20.459], [3.326, 8.982, 24.242], [3.383, 0.196, 20.594], [10.236, 5.265, 16.102], [10.725, 3.554, 14.49], [8.285, 0.176, 18.469], [5.071, 6.576, 22.237], [10.246, 0.397, 16.954], [4.524, 3.605, 15.913], [5.069, 2.578, 23.813], [10.322, 6.54, 24.198], [1.573, 9.301, 22.428], [3.323, 3.727, 24.251], [7.114, 5.37, 20.605], [6.82, 1.286, 24.184], [8.206, 8.334, 19.271], [3.323, -0.084, 22.708], [1.565, 1.33, 22.228], [6.825, -0.083, 22.711], [5.069, 1.326, 22.228], [1.144, 5.614, 18.651], [10.324, -0.08, 22.714], [10.324, 8.984, 24.246], [10.334, 5.455, 20.724], [5.074, 9.299, 22.422], [8.573, 1.33, 22.232], [5.074, 7.832, 23.818], [1.675, 1.188, 19.994], [8.386, 1.415, 20.138], [1.57, 2.578, 23.818], [10.21, 4.112, 17.723], [6.818, 3.727, 24.241], [10.016, 9.328, 18.326], [8.668, 6.552, 20.128], [10.206, 6.965, 14.966], [8.576, 7.833, 23.819], [6.583, 1.625, 16.356], [6.821, 5.167, 22.717], [3.321, 5.168, 22.724], [6.869, 4.225, 18.946], [5.452, 8.195, 19.717], [1.573, 7.834, 23.823], [10.321, 1.288, 24.189], [3.095, 1.591, 18.168], [6.702, 9.082, 17.048], [0.907, 2.944, 19.11], [10.323, 5.17, 22.725], [8.576, 6.578, 22.236], [3.035, 10.061, 17.368], [3.148, 2.75, 20.45], [6.885, 0.039, 20.572], [8.574, 4.052, 22.431], [8.577, 9.301, 22.426], [2.644, 7.829, 19.94], [3.323, 6.539, 24.194], [1.814, 6.667, 15.437], [3.319, 1.285, 24.179], [1.572, 4.054, 22.436], [6.826, 6.537, 24.189], [8.484, 1.415, 16.773], [5.708, 5.871, 18.554], [5.068, 4.05, 22.426], [8.571, 2.581, 23.818], [10.32, 3.729, 24.25], [4.809, 1.659, 20.147], [3.166, 5.446, 20.168], [1.569, 6.581, 22.24], [6.55, 6.826, 15.9], [2.112, 4.189, 14.382], [1.801, 3.839, 16.846], [6.05, 9.157, 14.24], [7.287, 8.748, 15.274], [4.314, 5.849, 14.985], [8.347, 7.619, 14.406], [6.954, 4.22, 16.881], [3.862, 8.239, 17.612], [10.72, 10.268, 15.11], [3.405, 5.571, 17.548], [10.578, 7.807, 19.779], [6.06, 5.144, 15.618], [1.839, 9.786, 15.884], [4.847, 2.007, 16.852], [5.338, 0.433, 18.498], [9.96, 8.192, 16.735], [6.57, 9.42, 18.909], [8.501, 10.255, 15.264], [10.018, 5.281, 13.67], [10.949, 1.44, 14.314], [8.648, 2.714, 18.512], [4.216, 6.905, 18.885], [6.852, 4.634, 14.236], [1.438, 10.033, 18.683], [2.785, 5.245, 15.708], [1.389, 6.57, 20.143], [4.058, 0.619, 15.971], [9.579, 2.908, 16.091], [3.054, 7.237, 11.603]]}, "run_times": ["melt and quench of 2 cells with the learned potential PET-MAD, 64 runs (174 atoms): 3,138 to 5,772 s each on 4 vCPUs (AMD EPYC, Intel Xeon).", "r²SCAN relaxation, 128 runs (174 atoms): 139 to 947 s each on 16 vCPUs (AMD EPYC, Intel Xeon).", "HSE06 single point, 4 runs (174 atoms): 534 to 1,585 s each on 16 vCPUs (AMD EPYC, Intel Xeon)."]}